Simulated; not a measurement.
{"formula": "Sc2NiPt3Si4", "space_group": "P-4m2", "property": "electric field gradients and quadrupole couplings", "method": {"name": "r²SCAN", "program": "our DFT code", "known_error": "These runs use our DFT code's usual PAW data, as the ground state did."}, "notes": ["The gradients are for atoms at rest. Vzz is the tensor's principal value of largest size. A coupling is the size of eQVzz/h, for the isotope's tabulated quadrupole moment Q (Stone, IAEA, INDC(NDS)-0833, 2021). A site's number counts its element's sites in the structure's order.", "Spin–orbit coupling is left out, which can move the gradients at and beside Pt. In our tests it moved some heavy elements' by next to nothing, and Bi's in Bi₂Se₃ by over half.", "The gradients are those of the magnetic state, whose order, uneven filling of the orbitals or slight distortion can give a site a gradient or an asymmetry that the structure's symmetry forbids. Where it makes a site's atoms differ, the largest is given. An NQR line leaves out the hyperfine field of that order, which would split it.", "The remaining notes are on the crystal's structure and ground state.", "r²SCAN can give a metal moments that are too large, or that the real one lacks, and can choose the wrong order."], "caution": "Some of these results are doubtful; see the notes after them.", "values": {"sites": {"Sc": {"Vzz_1e21_V_per_m2": 2.06, "asymmetry": 0.03, "isotope": "45Sc", "quadrupole_coupling_size_MHz": 11.0, "highest_NQR_line_MHz": 2.35}, "Ni": {"Vzz_1e21_V_per_m2": -3.59, "asymmetry": 0.0, "isotope": "61Ni", "quadrupole_coupling_size_MHz": 14.1, "highest_NQR_line_MHz": 7.03}, "Pt1": {"Vzz_1e21_V_per_m2": -13.4, "asymmetry": 0.0, "Vzz_axis": "along c"}, "Pt2": {"Vzz_1e21_V_per_m2": -15.3, "asymmetry": 0.05, "Vzz_axis": "along c (towards a neighbouring Si)"}, "Si1": {"Vzz_1e21_V_per_m2": -1.81, "asymmetry": 0.0}, "Si2": {"Vzz_1e21_V_per_m2": -1.87, "asymmetry": 0.0}, "Si3": {"Vzz_1e21_V_per_m2": -1.16, "asymmetry": 0.65}}}, "structure": {"cell": {"a": 3.855, "c": 10.507}, "sites": [["Sc", "2g", 0, 0.5, 0.2288], ["Ni", "1a", 0, 0, 0], ["Pt", "1b", 0.5, 0.5, 0], ["Pt", "2g", 0, 0.5, 0.6398], ["Si", "1c", 0.5, 0.5, 0.5], ["Si", "1d", 0, 0, 0.5], ["Si", "2g", 0, 0.5, 0.8641]], "relaxed_in": "r²SCAN", "starting_structure": "a calculated one from the Alexandria database"}, "ground_state": {"method": "r²SCAN", "program": "our DFT code", "energy_above_hull_meV_per_atom": 31, "magnetic_order": "antiferromagnetic", "kind_of_order_is_decided_in_this_method": false}, "notes_on_the_results": {"notes": ["By Löwdin's projections in our DFT code, Pt1's d orbitals hold 8.95 electrons, and dxy + dx²−y² − (dxz + dyz)/2 − dz² is −0.02, with z along the axis of Vzz; Pt2's d orbitals hold 8.96 electrons, and dxy + dx²−y² − (dxz + dyz)/2 − dz² is +0.04, with z along the axis of Vzz. These counts move charge from anions to cations, so they compare only between sites with like neighbours, and to about 0.03 electron. A positive imbalance makes Vzz more positive, but uneven p orbitals, which aren't counted, often outweigh it.", "The gradient at Pt1 and Pt2 is what is left of large parts that cancel.", "The gradient at Ni is less sure than the known error says. In our repeats of gradients over 0.3 × 10²¹ V/m² that passed our other checks, our DFT code's and VASP's sizes differed by over a quarter at 17 of 48 sites of Ni, against 4% of the sites of most other elements.", "At Sc, Ni, Si1, Si2 and Si3, a coarser mesh of k-points may change the gradient by up to a quarter, or by 0.04 × 10²¹ V/m² where it is small.", "We haven't compared a gradient at Pt1 and Pt2 with measurement, so the known error doesn't cover it.", "The remaining notes are on the crystal's structure and ground state.", "The magnetic order is undecided, since the lowest states are too close to rank with confidence."]}, "run_times": {"this_property": ["Our DFT code, r²SCAN single point with electric field gradients (20 atoms, 576 k-points, spin-polarised): 1.7 min on 16 vCPUs (Intel Xeon).", "Our DFT code, r²SCAN single point with electric field gradients on a coarser k-mesh as a check (20 atoms, 294 k-points, spin-polarised): 5.7 min on 4 vCPUs (Intel Xeon).", "Our DFT code, r²SCAN single point (20 atoms, 392 k-points, spin-polarised): 59 s on 16 vCPUs (AMD EPYC).", "Together these used 66 vCPU-minutes."]}}